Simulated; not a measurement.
{"formula": "TiTa2Se4", "space_group": "C2/m", "property": "relaxed structure and formation energy", "method": {"name": "r²SCAN", "program": "dft", "known_error": "On compounds other than oxides and halides in our tests, it missed measured formation enthalpies by 0.06 eV per atom and volumes by 1.6% on average. Its competing phases and elements may have used any of our builds. Put on one zero, their energies agreed within 0.13 meV per atom in nine of ten, but about one magnetic run in fifty ended in another state."}, "notes": ["A learned potential took the relaxation's first steps, and DFT finished it. No distortion of lower symmetry was looked for, except any that an order of spins or orbitals brings, so the crystal may be unstable against one.", "The values with spin–orbit coupling rest on a further run, with no atom moved and the spins started along c. All the others leave it out.", "The hull is built from a list of measured and predicted phases of these elements, in the same method. Most of those were relaxed by a learned potential and then loosely by DFT, which in a few left the potential's cell as it was.", "In our tests the cohesive energies of 22 transition metals missed by 0.4 eV per atom on average, and a compound carries its elements' errors in proportion.", "The states at the Fermi level are averaged over about 0.1 eV.", "A label such as Se1 counts that element's sites, in the structure's order.", "The formation energy is relative to ω-Ti (lower in r²SCAN than its usual form), bcc Ta and trigonal Se.", "Our list of phases has no other structure of this formula, so none was compared.", "Without a U, r²SCAN can turn an insulating sulfide or selenide with moments into a metal, as r²SCAN did GaV₄S₈ in our tests, though most such metals had no gap in HSE06 either.", "r²SCAN can give a metal moments that are too large, or that the real one lacks, and can choose the wrong order."], "caution": "Some of these results are doubtful; see the notes after them.", "structure": {"cell": {"a": 14.041, "b": 3.469, "c": 6.311, "beta": 114.68}, "sites": [["Ti", "2a", 0, 0, 0], ["Ta", "4i", 0.2559, 0, 0.3233], ["Se", "4i", 0.103, 0, 0.449], ["Se", "4i", 0.36, 0, 0.0207]], "relaxed_in": "r²SCAN", "before_relaxation": {"source": "a calculated one from the Alexandria database", "space_group": "C2/m", "cell": {"a": 14.041, "b": 3.454, "c": 6.353, "beta": 114.6}, "sites": [["Ti", "2a", 0, 0, 0], ["Ta", "4i", 0.2558, 0, 0.3221], ["Se", "4i", 0.1016, 0, 0.4466], ["Se", "4i", 0.3608, 0, 0.0242]]}}, "values": {"formation_energy_eV_per_atom": -1.027, "energy_above_hull_meV_per_atom": 34, "cohesive_energy_eV_per_atom": 5.41, "band_gap_eV": 0.0, "states_at_fermi_level_per_eV_per_atom": 0.48, "unenhanced_sommerfeld_coefficient_mJ_per_K2_per_mol_of_atoms": 1.14, "density_g_per_cm3": 8.63, "volume_Å3_per_atom": 19.95, "magnetic_order": "ferromagnetic", "kind_of_order_is_decided_in_this_method": false, "net_moment_μB_per_formula_unit": 1.34, "formation_energy_with_spin_orbit_eV_per_atom": -1.023, "band_gap_with_spin_orbit_eV": 0.0, "states_at_fermi_level_with_spin_orbit_per_eV_per_atom": 0.47, "dimensions_of_bonding": 3, "is_polar": false, "nearest_neighbours_Å": {"Ta–Se": 2.57, "Ti–Se": 2.59}, "neighbours": {"Ti": "6 Se (2 at 2.59 and 4 at 2.67 Å), 2 Ta at 3.31 Å and 2 Ti at 3.47 Å [TiSe₆ octahedron, angles 81 to 99°]", "Ta": "6 Se at 2.57 to 2.85 Å, 4 Ta (2 at 2.88 and 2 at 3.47 Å) and 1 Ti at 3.31 Å [TaSe₆ octahedron, uneven bonds, angles 77 to 112°]", "Se1": "3 Ta (2 at 2.57 and 1 at 2.58 Å) and 1 Ti at 2.59 Å", "Se2": "2 Ti at 2.67 Å and 3 Ta (2 at 2.72 and 1 at 2.85 Å)"}, "lowest_mixture_of_other_formulas": [{"formula": "TiTa3Se6", "space_group": "P6_322", "share_of_atoms": 0.779, "formation_energy_eV_per_atom": -1.06, "structure_is_by_analogy": true}, {"formula": "Ti3Se4", "space_group": "P6_3/m", "share_of_atoms": 0.151, "formation_energy_eV_per_atom": -1.366, "structure_is_from": "the Materials Project"}, {"formula": "Ta3Se", "space_group": "P4/nmm", "share_of_atoms": 0.069, "formation_energy_eV_per_atom": -0.407, "structure_is_from": "our own calculations"}], "energy_above_that_mixture_meV_per_atom": 34}, "notes_on_the_results": {"notes": ["Through its 6 Se, Ti shares faces with 2 Ta, edges with 2 Ti, and corners with 12 Ta. Through its 6 Se, Ta shares a face with 1 Ti, edges with 6 Ta, and corners with 6 Ti.", "The relaxed crystal is itself among the listed phases, one from Alexandria.", "The magnetic order is undecided, since the lowest states are too close to rank with confidence."]}, "run_times": {"relaxation_and_ground_state": ["The learned potential PET-MAD, first guess at the structure, which DFT may not use (7 atoms): 14 s on 4 vCPUs (AMD EPYC).", "r²SCAN single point, 14 runs: from 11 s (7 atoms, 240 k-points, spin-polarised, light settings) to 1.9 min (7 atoms, 768 k-points, spin-polarised) on 4 vCPUs, summing to 10 min.", "r²SCAN single point, 5 runs (spin-polarised): from 18 s (14 atoms, 120 k-points, light settings) to 76 s (28 atoms, 192 k-points) on 16 vCPUs (AMD EPYC), summing to 3.7 min.", "r²SCAN single point (28 atoms, 72 k-points, spin-polarised, light settings): 5 s on one H100 GPU.", "r²SCAN relaxation, 2 runs (spin-polarised): 41 s (7 atoms, 288 k-points, 7 steps) and 1.9 min (14 atoms, 144 k-points, 6 steps) on 4 vCPUs (Intel Xeon).", "r²SCAN relaxation, 2 runs (spin-polarised): 20 s (14 atoms, 384 k-points, 4 steps) and 79 s (28 atoms, 90 k-points, 7 steps) on 16 vCPUs (AMD EPYC).", "r²SCAN single point with band energies (7 atoms, 768 k-points, bands at 414 k-points, spin-polarised): 71 s on 4 vCPUs (Intel Xeon 6975P-C).", "r²SCAN single point with density of states (7 atoms, 135 k-points, 1,080-point k-mesh for the density of states, spin-polarised): 15 s on 4 vCPUs (AMD EPYC 9R45).", "r²SCAN+SOC single point with density of states (7 atoms, 135 k-points, 1,080-point k-mesh for the density of states): 2.3 min on 4 vCPUs (Intel Xeon 6975P-C).", "Together these used 2.6 vCPU-hours and 5 s of an H100."]}}